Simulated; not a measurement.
{"formula": "Sb2Te2S", "space_group": "R-3m", "property": "band gap under pressure", "method": {"name": "r²SCAN+rVV10, from cells of slightly less and more volume with the shape and atoms relaxed, at 0 K", "program": "dft", "known_error": "In our tests of r²SCAN on nine mostly stiff crystals without moments, the gap's dE/d ln V was on average 1.0 eV from the measured one and its dE/dP 7 meV per GPa, though a soft crystal's error per GPa can be many times that."}, "notes": ["Its molecules, chains or layers are only weakly bound to one another, so the modulus, and any slope per GPa, is rough.", "The remaining notes are on the crystal's structure and ground state.", "Without spin–orbit coupling, a narrow gap in r²SCAN+rVV10 of a compound of Sb, Te, Hg or Tl can be too wide as well as too narrow.", "With spin–orbit coupling a gap in r²SCAN+rVV10 is usually too narrow, so it needn't be nearer the real one than the gap without."], "caution": "Some of these results are doubtful; see the notes after them.", "structure": {"cell": {"a": 4.156, "c": 30.057}, "sites": [["Sb", "6c", 0, 0, 0.3887], ["Te", "6c", 0, 0, 0.22], ["S", "3a", 0, 0, 0]], "relaxed_in": "r²SCAN+rVV10", "starting_structure": "a calculated one from the Alexandria database"}, "values": {"gap_slope_with_pressure_meV_per_GPa": -136, "gap_slope_with_log_volume_eV": 3.89, "least_direct_gap_slope_with_log_volume_eV": 3.89, "hydrostatic_bulk_modulus_GPa": 28.7}, "ground_state": {"method": "r²SCAN+rVV10", "program": "dft", "energy_above_hull_meV_per_atom": 2, "band_gap_eV": 0.28, "band_gap_with_spin_orbit_eV": 0.0, "magnetic_order": "none"}, "notes_on_the_results": {"notes": ["With 1% less and more volume (steps of 0.01 in ln V), and the shape and atoms relaxed, the pressure changes by +0.30 and −0.27 GPa, which is a bulk modulus of 28.7 GPa. Each 1% of volume changes a by 0.15% and c by 0.70%.", "The r²SCAN+rVV10 gap changes by −39 meV when squeezed and by +39 meV when stretched, so dE/d ln V is 3.89 eV and dE/dP is −135.6 meV per GPa.", "The gap stays direct, so the least direct gap has nearly the same slope.", "Spin–orbit coupling closes the gap in r²SCAN+rVV10, so these values, which leave it out, may be far off."]}, "run_times": {"this_property": ["r²SCAN+rVV10 relaxation in a fixed cell, 5 runs (5 atoms, 338 k-points): from 10 s (1 step) to 30 s (4 steps) on 16 vCPUs (AMD EPYC), summing to 86 s.", "r²SCAN+rVV10 single point with band energies, 3 runs (5 atoms, bands at 88 k-points): from 9 s (200 k-points) to 9 s (169 k-points) on 4 vCPUs (AMD EPYC), summing to 27 s.", "Together these used 25 vCPU-minutes."]}}